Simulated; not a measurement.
{"formula": "MgSiP2", "space_group": "I-42d", "property": "phonon spectrum", "method": {"name": "harmonic phonons by finite displacements in r²SCAN", "program": "The DFT code for the forces and phonopy 4.13 for the interpolation, with our own scripts for the force constants and sums", "known_error": "In our tests of r²SCAN on insulators without moments, the highest optical frequency at Γ, without any longitudinal shift, was typically 1.3% from the measured one (91 crystals) and the entropy at 298 K 1.2% (62), with nine in ten within about 6 and 4%, but one soft polar mode was 30% too low."}, "notes": ["The force constants are from frozen waves at 4 distinct wavevectors, on a superlattice that is at least 11 Å across.", "The LO–TO splitting is from Born charges and ε∞ found by perturbation theory with r²SCAN.", "The optical frequencies at Γ are without the shift of the longitudinal modes.", "The sums over the modes are given whether or not the crystal survives to each temperature, and leave out anharmonicity and thermal expansion.", "An instability between the calculated wavevectors could be missed, as could a weak one to a uniform strain.", "The Debye temperature is that of a Debye spectrum with the same mean frequency, and can lie far from the usual one, which rests on the sound waves.", "The dispersion's lines are in the reciprocal axes of the conventional cell, and run from Γ up to the wave that doubles the primitive cell. A point with * is interpolated, which is least sure for the lowest branches, and can make a real mode imaginary. At ζ = 0 the longitudinal modes have their shift for that direction.", "Wavevectors q are in the reciprocal axes of the conventional cell.", "The remaining notes are on the crystal's structure and ground state.", "The gap in r²SCAN is typically 20 to 30% too narrow, by our tests."], "values": {"has_imaginary_modes": false, "highest_frequency_cm-1": 521, "optical_frequencies_at_gamma_cm-1": [133, 133, 170, 178, 208, 208, 277, 319, 319, 325, 334, 336, 336, 364, 379, 445, 458, 458, 471, 481, 481], "highest_longitudinal_frequency_at_gamma_cm-1": 521, "frequencies_at_zone_boundary_cm-1": {"q = (1/2, 0, 1/2)": [89, 105, 131, 132, 159, 168, 191, 203, 216, 226, 262, 293, 309, 328, 353, 358, 384, 385, 446, 461, 472, 476, 495, 498], "q = (1/2, 1/2, 0)": [97, 97, 106, 106, 133, 133, 180, 180, 256, 256, 316, 316, 333, 333, 338, 338, 376, 376, 460, 460, 475, 475, 484, 484], "q = (0, 0, 1)": [103, 103, 131, 131, 133, 133, 154, 154, 207, 207, 333, 333, 337, 337, 347, 347, 369, 369, 471, 471, 481, 481, 491, 491]}, "dispersion_cm-1": {"(ζ, 0, 0)": {"ζ = 0": [0, 0, 0, 133, 133, 170, 178, 208, 209, 277, 319, 325, 326, 334, 336, 346, 364, 379, 445, 458, 458, 471, 481, 521], "ζ = 1/4*": [61, 65, 103, 130, 136, 166, 182, 203, 205, 255, 302, 309, 319, 334, 349, 358, 365, 381, 446, 457, 463, 471, 484, 516], "ζ = 1/2*": [92, 113, 115, 133, 168, 177, 185, 187, 212, 228, 277, 299, 299, 325, 353, 356, 386, 387, 451, 455, 474, 474, 487, 506], "ζ = 3/4*": [101, 118, 125, 127, 143, 156, 157, 167, 215, 234, 294, 310, 320, 326, 348, 356, 380, 388, 466, 469, 475, 480, 485, 496], "ζ = 1": [103, 103, 131, 131, 133, 133, 154, 154, 207, 207, 333, 333, 337, 337, 347, 347, 369, 369, 471, 471, 481, 481, 491, 491]}, "(ζ, ζ, 0)": {"ζ = 0": [0, 0, 0, 133, 133, 170, 178, 208, 209, 277, 319, 325, 326, 334, 336, 346, 364, 379, 445, 458, 458, 471, 481, 521], "ζ = 1/8*": [44, 50, 73, 130, 137, 166, 178, 204, 208, 265, 309, 318, 330, 332, 335, 360, 363, 379, 445, 458, 461, 471, 482, 517], "ζ = 1/4*": [81, 96, 113, 126, 139, 163, 175, 185, 203, 259, 303, 308, 332, 334, 336, 358, 370, 379, 449, 459, 466, 474, 484, 507], "ζ = 3/8*": [101, 103, 112, 118, 136, 146, 156, 199, 213, 280, 292, 315, 334, 334, 338, 350, 372, 379, 455, 460, 469, 476, 484, 492], "ζ = 1/2": [97, 97, 106, 106, 133, 133, 180, 180, 256, 256, 316, 316, 333, 333, 338, 338, 376, 376, 460, 460, 475, 475, 484, 484]}, "(0, 0, ζ)": {"ζ = 0": [0, 0, 0, 133, 133, 170, 178, 208, 208, 277, 319, 319, 325, 336, 336, 360, 364, 379, 445, 458, 458, 481, 481, 500], "ζ = 1/4*": [34, 34, 52, 132, 132, 167, 172, 200, 200, 279, 323, 323, 329, 338, 338, 347, 358, 388, 449, 460, 460, 481, 481, 499], "ζ = 1/2*": [67, 67, 101, 129, 129, 156, 161, 184, 184, 273, 328, 328, 328, 338, 342, 342, 354, 390, 459, 466, 466, 484, 484, 495], "ζ = 3/4*": [94, 94, 126, 126, 130, 140, 166, 166, 169, 246, 328, 331, 331, 345, 346, 346, 354, 382, 470, 470, 471, 489, 489, 489], "ζ = 1": [103, 103, 131, 131, 133, 133, 154, 154, 207, 207, 333, 333, 337, 337, 347, 347, 369, 369, 471, 471, 481, 481, 491, 491]}}, "density_of_states": {"bin_width_cm-1": 40, "percent_of_modes": [0, 2, 10, 12, 11, 3, 5, 9, 16, 8, 0, 16, 9, 0]}, "mean_frequency_cm-1": 296, "mean_frequency_by_element_cm-1": {"Mg": 245, "Si": 353, "P": 294}, "debye_temperature_of_the_mean_frequency_K": 568, "widest_gap_cm-1": 50, "branch_groups": [{"branches": 18, "range_cm-1": [0, 395], "kinetic_energy_percent": {"P": 52, "Mg": 33, "Si": 15}}, {"branches": 6, "range_cm-1": [445, 521], "kinetic_energy_percent": {"Si": 56, "P": 44}}], "zero_point_energy_meV_per_atom": 55.1, "vibrational_free_energy_meV_per_atom": {"50 K": 55, "100 K": 53, "200 K": 43, "298 K": 25, "600 K": -70, "1000 K": -253}, "vibrational_entropy_J_per_K_mol_atoms": {"50 K": 1.2, "100 K": 5.2, "200 K": 14.1, "298 K": 21.7, "600 K": 37.4, "1000 K": 49.8}, "isochoric_heat_capacity_J_per_K_mol_atoms": {"50 K": 3.1, "100 K": 8.8, "200 K": 17.0, "298 K": 20.7, "600 K": 23.7, "1000 K": 24.5}, "isochoric_specific_heat_at_298_K_J_per_g_K": 0.723, "mean_on_site_force_constant_N_per_m": {"Mg": 101, "Si": 242, "P": 189}, "rms_displacement_along_one_axis_at_298_K_Å": {"Mg": 0.106, "Si": 0.082, "P": 0.088}, "rms_displacement_along_one_axis_at_0_K_Å": {"Mg": 0.06, "Si": 0.048, "P": 0.05}, "rms_displacement_by_axis_at_298_K_Å": {"Mg": {"c": 0.119, "perpendicular to c": 0.099}, "Si": {"c": 0.082, "perpendicular to c": 0.082}, "P": {"c": 0.094, "perpendicular to c": 0.085}}}, "structure": {"cell": {"a": 5.721, "c": 10.195}, "sites": [["Mg", "4a", 0, 0, 0], ["Si", "4b", 0, 0, 0.5], ["P", "8d", 0.2927, 0.25, 0.125]], "relaxed_in": "r²SCAN", "starting_structure": "a calculated one from the Open Quantum Materials Database"}, "ground_state": {"method": "r²SCAN", "program": "dft", "energy_above_hull_meV_per_atom": 0, "magnetic_order": "none"}, "notes_on_the_results": {"notes": ["The zone's boundary is listed only where a wave doubles the cell. The softest mode there has 55% of its kinetic energy on P, 24% on Si and 21% on Mg. P moves furthest."]}, "run_times": {"this_property": ["r²SCAN single point, 9 runs (8 atoms, 128 k-points): 9 to 15 s each on 4 vCPUs (AMD EPYC), summing to 2.0 min.", "r²SCAN single point, 23 runs (16 atoms, 64 k-points): 6 to 19 s each on 16 vCPUs, summing to 4.2 min.", "r²SCAN DFPT permittivity and Born charges with their ground state (8 atoms, 5×5×5 k-mesh, 6×6×6 k-mesh for the field's response in a reduced basis): 29 s on 16 vCPUs (AMD EPYC).", "phonopy, phonon spectrum and thermal properties from given force constants (8 atoms): 2 s on 4 vCPUs (AMD EPYC).", "phonopy, phonon density of states from given force constants (8 atoms): 2 s on 4 vCPUs (AMD EPYC).", "phonopy, phonon dispersion from given force constants (8 atoms): 1 s on 4 vCPUs (AMD EPYC).", "Together these used 83 vCPU-minutes."]}}